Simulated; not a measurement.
{"formula": "MgCdZn2O4", "space_group": "I-42m", "property": "Pockels effect", "method": {"name": "r²SCAN perturbation theory for χ⁽²⁾, the Raman tensors, the Born charges and the vibrations at Γ, in a clamped cell at 0 K and at low optical frequency", "program": "The DFT code, with our own scripts for combining those by Veithen, Gonze and Ghosez's formula", "known_error": "In our tests on three crystals whose gaps in r²SCAN are under 1.5 eV, CdSe's r was 0.9 times the measured one, GaAs's 1.4 times, and CuCl's had the wrong sign."}, "notes": ["r is in Voigt's notation, with x, y and z along a, b and c. Symmetry gives the entries that aren't listed, and all change sign in the inverted crystal.", "Each largest value is over all polarisations of the light and directions of the field. The field's sense, which isn't given, is the one that makes r positive, and its parts' signs follow that.", "A field E changes the refractive index n by −n³rE/2.", "r²SCAN can make the gap of an oxide of Zn far too narrow and the electrons' response too large, as in our tests it made ZnO's d₃₃ three times what Zu et al. (arXiv:2304.14532) measured.", "The remaining notes are on the crystal's structure and ground state.", "The gap of an oxide of Zn, Cd, In or tetravalent Sn in r²SCAN is often half the real one."], "structure": {"cell": {"a": 4.715, "c": 9.195}, "sites": [["Mg", "2a", 0, 0, 0], ["Cd", "2b", 0, 0, 0.5], ["Zn", "4d", 0, 0.5, 0.25], ["O", "8i", 0.2293, 0.2293, 0.1334]], "relaxed_in": "r²SCAN", "starting_structure": "a calculated one from the Alexandria database"}, "values": {"largest_r_pm_per_V": 3.62, "largest_n3r_pm_per_V": 31.1, "largest_n3r_over_the_permittivity_along_the_field_pm_per_V": 3.64, "of_the_largest_r": {"light_polarised": "at θ = 54° from z and φ = 45° from x", "field": "at θ = 57° from z and φ = 45° from x", "electrons_part_pm_per_V": 3.47, "ions_part_pm_per_V": 0.15, "clamped_permittivity_along_the_field": 8.54, "vibrations_that_give_most": [{"frequency_cm-1": 406, "part_pm_per_V": 0.31, "kinetic_energy": "80% on O and 10% on Mg"}, {"frequency_cm-1": 412, "part_pm_per_V": 0.23, "kinetic_energy": "73% on O and 22% on Mg"}, {"frequency_cm-1": 300, "part_pm_per_V": -0.15, "kinetic_energy": "44% on Zn, 28% on Mg and 27% on O"}]}, "r_pm_per_V": {"r41": 3.17, "r63": 3.05}, "electrons_parts_pm_per_V": {"r41": 3.01, "r63": 3.0}, "ions_parts_pm_per_V": {"r41": 0.16, "r63": 0.05}, "refractive_indices_for_light_polarised": {"across c": 2.049, "along c": 2.047}}, "ground_state": {"method": "r²SCAN", "program": "dft", "energy_above_hull_meV_per_atom": 72, "magnetic_order": "none"}, "notes_on_the_results": {"notes": ["The electrons' response keeps r²SCAN's own gap, which is about 1.3 eV on its k-mesh, though a mesh can miss the band edges. The cell is clamped, as above its acoustic resonances, so the part that a piezoelectric strain adds is left out.", "The product n³r is largest for about the same light and field as r.", "The ratio of n³r to the clamped permittivity along the field is largest for about the same light and field as r."]}, "run_times": {"this_property": ["r²SCAN DFPT Raman tensors and χ⁽²⁾ with their ground state (8 atoms, 5×5×5 k-mesh, 9×9×9 k-mesh for the density and further k-points of its own for the field's response): 2.0 min on 16 vCPUs (AMD EPYC).", "r²SCAN DFPT Γ-point phonons, permittivity and Born charges with their ground state (8 atoms, 245 k-points, further k-points of its own for the field's response): 40 s on 16 vCPUs (AMD EPYC).", "Together these used 43 vCPU-minutes."]}}